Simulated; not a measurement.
{"formula": "Rb2Np3ZrO12", "space_group": "R-3m", "property": "magnetic ordering temperature, exchange couplings and magnons", "method": {"name": "r²SCAN+U (U = 1 eV on Np) fit to collinear orders' energies, with a classical Monte Carlo", "program": "The DFT code and UppASD 6.0.2", "known_error": "Our tests had too few crystals with such spins to give its error."}, "notes": ["These values belong to the calculated collinear order, which may well not be the real one, and another order would have others.", "The couplings are from the energies of collinear orders, with the relaxed crystal held. 14 runs were made, in cells of up to 36 atoms. The k-meshes have 18 to 27 points.", "The Curie–Weiss temperature is much rougher than an ordering temperature, and can have the wrong sign where couplings compete.", "With the same couplings, quantum spins S would have mean-field and Curie–Weiss temperatures (S + 1)/S times as large as these classical ones.", "With a U the couplings and magnons may still be too strong. Classical spins order too low, which can hide that in the temperature.", "The remaining notes are on the crystal's structure and ground state.", "The ground state's moments on neptunium are the spins alone, without the orbital moments that spin–orbit coupling brings. The real moments on neptunium, and their order, may be quite different, or they may vanish.", "With spin–orbit coupling a gap in r²SCAN+U is usually too narrow, so it needn't be nearer the real one than the gap without.", "r²SCAN+U can choose the wrong magnetic order, or give one to a crystal that really has none."], "caution": "Some of these results are doubtful; see the notes after them.", "values": {"neel_temperature_K": null}, "structure": {"cell": {"a": 7.84, "c": 18.407}, "sites": [["Rb", "6c", 0, 0, 0.3733], ["Np", "9d", 0.5, 0, 0.5], ["Zr", "3a", 0, 0, 0], ["O", "18h", 0.1283, 0.8717, 0.1901], ["O", "18h", 0.1278, 0.8722, 0.9371]], "relaxed_in": "r²SCAN+U (U = 1 eV on Np)", "starting_structure": "a calculated one from the Alexandria database"}, "ground_state": {"method": "r²SCAN+U", "program": "dft", "energy_above_hull_meV_per_atom": 44, "magnetic_order": "antiferromagnetic", "kind_of_order_is_decided_in_this_method": false}, "notes_on_the_results": {"notes": ["Because of the f moments of Np, none of the figures below is given as a value.", "They are fitted to E = −Σ J e·e over pairs of unit vectors, so a positive J favours parallel spins. There are 7 couplings, out to 7.8 Å, which take in those of longer bonds. Of the couplings, 2 are too small to tell from none, and taken as none. The fit misses the energies by 0.00 meV per spin, where those energies span 8.0 meV per spin. The spins are Np 1.0 μB, by the orders' net moments. Spin–orbit coupling is left out, and the functional describes the f moments of Np badly, so what follows may be far from the truth.", "The chief couplings in meV, each with the first atom's number of such neighbours and how their spins lie: Np–Np −2.80 (4 at 3.92 Å, 67% opposed), −0.02 (4 at 6.54 Å, 33% opposed), +0.01 (4 at 6.79 Å, 67% opposed), −0.24 (2 at 7.62 Å, opposed), +0.07 (4 at 7.84 Å, parallel).", "All of one atom's couplings add up to: Np +4.48 meV. In such a sum each counts as positive where it favours this order. In the model, parallel spins lie 8.0 meV per spin above this order, with the structure held.", "Cooled in UppASD, the model ends in a spiral or canted state, 0.93 meV per spin below this order. That gain is 29.2% of the cooled state's energy. In that state the Np–Np pairs at 3.92 Å that are parallel in this order have a mean cosine of −0.50, and the Np–Np pairs at 3.92 Å that are opposed in this order have a mean cosine of −0.50.", "In a classical Monte Carlo (UppASD) the cooled state orders at 5.3 K, against 24 K in mean field. That state isn't the collinear order that was calculated. The Curie–Weiss temperature is −44 K for these classical spins.", "The remaining notes are on the crystal's structure and ground state.", "The magnetic order is undecided, since the lowest states are too close to rank with confidence.", "The ground state's band edges weren't searched for again with spin–orbit coupling, so its gap with that may be too wide."]}, "run_times": {"this_property": ["r²SCAN+U single point, 12 runs (36 atoms, spin-polarised): from 16 s (25 k-points) to 89 s (18 k-points) on 16 vCPUs, summing to 7.8 min.", "r²SCAN+U single point, 2 runs (18 atoms, 3×3×3 k-mesh, spin-polarised): 23 to 33 s each on 4 vCPUs (AMD EPYC).", "UppASD, classical Heisenberg Monte Carlo temperature scan with the model's ground state (6 spins and 54 couplings per cell, supercells of some thousands of spins): 29 s on 16 vCPUs (AMD EPYC).", "Together these used 2.3 vCPU-hours."]}}